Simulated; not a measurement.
{"formula": "CaBi4O9", "space_group": "P2/c", "property": "point defect", "of": {"defect": "F on O's site", "site": ["O", "4g", 0.2694, 0.047, 0.9523]}, "method": {"name": "HSE06 supercell at one k-point, with the atoms held where r²SCAN left them after a search in PBEsol, and corrected for its size", "program": "VASP 6.6.1, with our DFT code for the band gap and the permittivities, and pydefect 0.10.1 for the correction", "known_error": "Twenty donors' levels were 0.13 eV from measured ones on average, but the eight deeper than 0.1 eV were 0.3 off and the worst 1.2."}, "notes": ["Only the nearest neighbours are listed, so longer bonds may be left out.", "The remaining notes are on the crystal's structure and ground state.", "The gap in r²SCAN is typically 20 to 30% too narrow, by our tests."], "caution": "Some of these results are doubtful; see the notes after them.", "values": {"host_band_gap_eV": 2.19, "stable_charges": null, "transition_levels": [{"charges": "+1/-1", "above_valence_band_eV": null, "below_conduction_band_eV": null}]}, "structure": {"cell": {"a": 8.248, "b": 5.712, "c": 11.406, "beta": 129.98}, "sites": [["Ca", "2e", 0, 0.2399, 0.25], ["Bi", "4g", 0.202, 0.2992, 0.0497], ["Bi", "4g", 0.3882, 0.2491, 0.8541], ["O", "2f", 0.5, 0.4274, 0.25], ["O", "4g", 0.1062, 0.4219, 0.6372], ["O", "4g", 0.1792, 0.0747, 0.1744], ["O", "4g", 0.2694, 0.047, 0.9523], ["O", "4g", 0.2896, 0.4846, 0.4449]], "relaxed_in": "r²SCAN", "starting_structure": "a calculated one from the Materials Project"}, "ground_state": {"method": "r²SCAN", "program": "our DFT code", "energy_above_hull_meV_per_atom": 26, "magnetic_order": "none"}, "notes_on_the_results": {"notes": ["Charges from +1 to −1 were calculated, in a supercell of 56 atoms whose images lie 10.0 Å apart. There, at one mean-value k-point, away from Γ, VASP relaxed 13 defect structures with PBEsol, and then, with r²SCAN, the best at each charge that the defect held. A relaxation stops, often at its first step in the second functional, once it is predicted to gain under 4 meV more in the first or 8 meV in the second, and that gain is counted. One that runs out of steps may have up to 50 meV left. The size correction (after Kumagai and Oba) uses a static permittivity of 21 to 30 by axis. Of three sites it is on the one that is lowest at a charge of +1, by 0.03 and 0.17 eV in PBEsol. Its other charges were started only there, and on another site its levels may differ. Of the five sites that O has, only three were calculated.", "VASP then ran HSE06 on two of the defect's structures and on the perfect cell, with the atoms held. Those are the states that were stable in r²SCAN or might become so, and the hybrid hasn't tested any other charge. The valence-band top is the perfect cell's highest level, moved by r²SCAN's step from its k-point to the true top, and the gap of 2.2 eV is HSE06's by our DFT code. These values leave out spin–orbit coupling, which narrows the ground state's gap by 0.05 eV.", "As the Fermi level rises through the gap, the defect's charge seems to go from +1 to −1. (+1/−1) isn't settled: at a charge of 0, the search for a trapped electron found only one that has at most a quarter of its orbital on any one atom, and whose depth this method can't give. Such a carrier can still be a small polaron that one atom shares with its neighbours. By r²SCAN or r²SCAN+rVV10, with the self-interaction taken out, most that we examined had over two thirds of their orbital on seven atoms. Whatever that state's energy, the charges +1 and −1 cross 1.35 eV above the valence-band top and 0.84 eV below the conduction-band bottom, so the donor level is at least that deep. The charge of −1 may not be stable at all, since the state at a charge of 0 may lie lower.", "Counting from the valence-band top, the study from r²SCAN's energies, in the same gap, has (+1/−1) unsettled at 1.28 eV.", "At a charge of +1, it has 2 Bi at 2.24 to 2.51 Å, 1 Ca at 2.48 Å and 1 O at 2.69 Å, where O had 2 Bi at 2.10 to 2.23 Å, 1 Ca at 2.52 Å and 1 O at 2.69 Å. At a charge of −1, it has 1 Ca at 2.42 Å, 3 Bi at 2.42 to 2.68 Å and 3 O at 2.75 to 2.87 Å, where O had 3 Bi at 2.10 to 2.77 Å, 1 Ca at 2.52 Å and 2 O at 2.69 to 2.84 Å, and lies 0.4 Å off the site."]}, "run_times": {"this_property": ["Our DFT code, r²SCAN single point (28 atoms, 24 k-points): 11 s on 4 vCPUs (Intel Xeon 6975P-C).", "Our DFT code, HSE06 single point with band energies (28 atoms, 48 k-points, bands at 2 k-points): 2.9 min on 32 vCPUs (AMD EPYC).", "Our DFT code, r²SCAN single point with band energies (28 atoms, 48 k-points, bands at 4 k-points): 22 s on 4 vCPUs (AMD EPYC 9R14).", "Our DFT code, r²SCAN DFPT Γ-point phonons, permittivity and Born charges with their ground state (28 atoms, 48 k-points, further k-points of its own for the field's response): 8 s on one H100 GPU.", "pydefect, finite-size charge corrections, 21 runs: 2 to 3 s each on 4 vCPUs (AMD EPYC), summing to 47 s.", "Its runs, timed or not, include those on the perfect crystal, and the semilocal search for the defect's structures."]}}